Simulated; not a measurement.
{"formula": "Li2O", "space_group": "Fm-3m", "property": "barrier to an ion's migration", "of": {"ion": "Li", "charge": 1, "mechanism": "interstitial", "path": "the easiest"}, "method": {"name": "HSE06 in a supercell, on paths from nudged elastic bands in the learned potential PET-MAD", "program": "The DFT code, with UPET 0.3.1 and ASE 3.30 for the paths", "known_error": "In our tests on 21 barriers of charged defects in insulators, nearly all of them vacancies, HSE06 missed the measured one by 0.16 eV on average and was too low in 17, where r²SCAN missed by 0.13 eV."}, "notes": ["The barrier is the least energy, above the lowest form of one isolated interstitial, at which the hops that were found join into an endless path. The energy to make the interstitial, its binding to other defects, and zero-point motion are left out.", "The supercell has 81 atoms and repeats every 9.7 Å, with the crystal's lattice held. The interstitial is made by adding Li⁺, against a uniform background charge, so no polaron goes with it. The lattice is r²SCAN's, and HSE06's own could give another barrier. The potential has no notion of charge, so its own energies may be those of another charge.", "The potential's own values, the hops' lengths, the neighbours at the saddle and the size corrections come from structures that the learned potential PET-MAD relaxed and DFT didn't. The potential was trained on r²SCAN, and has no notion of charge.", "Each energy has its own size correction, for the strain between the defect and its periodic copies, which the potential finds in a cell of 324 atoms.", "HSE06 samples the supercell's whole zone with one special k-point.", "The search follows a limited number of forms and hops, and can miss a lower path.", "Fixed settings of the search for hops, unless a run says otherwise: BFGS relaxes the defect's forms to 0.015 eV/Å or for 150 steps, whichever comes first. A band starts with 5 to 9 images between its ends, and has springs of 1 eV/Å² and the improved tangent. FIRE moves it to 0.3 eV/Å or for 25 steps, and then, with its top image climbing and looser limits for the others, to 0.04 eV/Å or for 80 steps. A band that passes a resting place is split there. A top image that hasn't settled is then moved on its own, by BFGS. A hop is given up if its ends relax to other places, if over 0.12 eV/Å is left on its top image, or if an atom jumps over 2.2 Å between images. In a larger cell BFGS relaxes each form and saddle to 0.01 eV/Å or for 110 steps, with a saddle kept from moving along its band. Any band still running 120 minutes into the search is stopped, and so is any relaxation at 180 minutes.", "Fixed settings of DFT's correction of a hop: it takes up to 10 quasi-Newton steps, which start from the potential's force constants and move no atom over 0.2 Å. They end once the next is predicted to change the energy by under 0.02 eV, or 0.06 after the last that is allowed, and that change is added. A saddle whose first forces reach 0.15 eV/Å (rms) is also tested by a step off it, if any step is left. HSE06 takes its own such steps after the semilocal functional's, from that one's geometry and force constants wherever it has settled the cell.", "The remaining notes are on the crystal's structure and ground state.", "The gap in r²SCAN is typically 20 to 30% too narrow, by our tests."], "caution": "Some of these results are doubtful; see the notes after them.", "structure": {"cell": {"a": 4.573}, "sites": [["Li", "8c", 0.25, 0.25, 0.25], ["O", "4a", 0, 0, 0]], "relaxed_in": "r²SCAN", "starting_structure": "a measured one from the Crystallography Open Database"}, "values": {"barrier_eV": 0.54, "path_crosses_the_crystal": "in all three directions", "hops_calculated_in_DFT": [{"between": "two like interstitial sites", "atoms_move_by_Å": [1.99, 1.97], "saddle_above_the_lowest_form_eV": 0.54}], "neighbours_of_the_ion_that_moves_farthest": {"at_the_limiting_saddle": "3 O at 1.82 to 1.91 Å and 4 Li at 1.95 to 2.19 Å", "nearest_other_atom_there": "Li at 2.39 Å", "nearest_O_there_had_they_not_moved": "1.81 to 1.98 Å", "nearest_O_when_it_is_on_its_lattice_site": "4 at 1.98 Å"}, "size_correction_in_the_barrier_eV": -0.01, "by_the_learned_potential_alone": {"barrier_eV": 0.59, "energies_along_the_limiting_hop_without_size_correction_eV": [0.0, 0.21, 0.5, 0.61, 0.49, 0.2, 0.0], "limiting_hop_bows_by_Å": 0.0}}, "ground_state": {"method": "r²SCAN", "program": "dft", "energy_above_hull_meV_per_atom": 0, "magnetic_order": "none"}, "notes_on_the_results": {"notes": ["As the potential relaxes it, without DFT, the interstitial is at (0.00, 0.00, 0.50), with 6 O at 2.20 Å and 8 Li at 2.11 Å.", "For the interstitial and the saddle, DFT's energy is that of a structure which the potential relaxed and DFT didn't, since DFT's forces on it were already small.", "For comparison, r²SCAN by the DFT code puts the limiting saddle 0.57 eV above the same form of the interstitial, with the same correction for the cell's size, where HSE06 has 0.54. The semilocal functional's forces were already small for the interstitial and the saddle, which it left as the potential had relaxed them.", "On the interstitial and the saddle as the potential had relaxed them, HSE06 found forces of 0.03 and 0.04 eV/Å (rms), so small that the gain from relaxing was only estimated.", "In the supercell the potential has 0.61 eV for the saddle that limits its own easiest path, and on the same structures, with no atom moved, a second potential, PET-OMat, has 0.65 eV."]}, "run_times": {"this_property": ["HSE06 single point, 3 runs: from 2 s (3 atoms, 5×5×5 k-mesh) to 20 s (82 atoms, 1 k-point, charged cell) on 16 vCPUs (Intel Xeon), summing to 40 s.", "r²SCAN single point, 3 runs: from 2 s (3 atoms, 5×5×5 k-mesh) to 23 s (82 atoms, 1 k-point, charged cell) on 4 vCPUs (Intel Xeon), summing to 35 s.", "The learned potential PET-MAD, relaxations and nudged elastic bands for an interstitial's hops (82 atoms, at least 1 path, minima and saddles relaxed again with 325 atoms): 1.7 min on 16 vCPUs (Intel Xeon).", "The learned potential PET-MAD, finite-difference Hessian to precondition DFT's steps, 2 runs (82 atoms): 2.2 to 2.3 min each on 4 vCPUs (AMD EPYC).", "Together these used 58 vCPU-minutes."]}}